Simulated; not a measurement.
{"formula": "Ca6Pb2N", "space_group": "Fm-3m", "property": "optical response and colour of a metal", "method": {"name": "r²SCAN", "program": "dft", "known_error": "In our tests on 21 metals, its reflectance near 633 nm missed the measured one by 4 percentage points in the median, but by 19 to 28 in copper, TiN and AuAl₂, and in an earlier test by 38 in VN."}, "notes": ["The spectrum is that of independent particles, without local fields or spin–orbit coupling. The free electrons' damping isn't calculated, but taken as 0.1 eV. The transitions between bands are smeared by 0.1 eV, and their lifetimes, which would smooth peaks and dips, are left out.", "A reflectance is a flat surface's at normal incidence, and the colour is that of its mirror reflection in daylight. They and ε are means over polarisations. The film is free-standing and has that mean ε, and the sunlight is AM1.5G. The sphere is far smaller than the wavelength, and a value for a range is a mean over photon energy.", "These are the figures of the magnetic order that is given, and can change much with that order. The plasma energy and colour can be far off if the moments are false.", "The remaining notes are on the crystal's structure and ground state.", "r²SCAN can give a metal moments that are too large, or that the real one lacks, and can choose the wrong order."], "caution": "Some of these results are doubtful; see the notes after them.", "values": {"unscreened_plasma_energy_of_free_electrons_eV": null, "lowest_plasmon_eV": null, "interband_onset_eV": null, "reflectance_percent": {"450 nm": 43, "550 nm": 49, "633 nm": 47, "650 nm": 46}, "permittivity_at_633_nm": {"ε1": 15, "ε2": 17}, "interband_ε2": {"0.5 eV": 5.2, "0.75 eV": 5.5, "1 eV": 6.2, "1.25 eV": 6.8, "1.5 eV": 10, "2 eV": 19, "3 eV": 12, "5 eV": 4.5}, "colour_CIELAB": {"L*": 75, "a*": -3, "b*": 5, "C*": 6}, "sunlight_absorbed_by_an_opaque_piece_percent": 57, "daylight_through_a_10_nm_film_percent": 24, "absorption_of_a_small_sphere_in_water_um2_per_um3": {"400 to 700 nm": 14, "700 to 1350 nm": 2.6}, "mean_interband_ε2_from_800_to_2500_nm": 6.7}, "structure": {"cell": {"a": 9.96}, "sites": [["Ca", "24e", 0.2378, 0, 0], ["Pb", "8c", 0.25, 0.25, 0.25], ["N", "4a", 0, 0, 0]], "relaxed_in": "r²SCAN", "starting_structure": "a calculated one from the Alexandria database"}, "ground_state": {"method": "r²SCAN", "program": "dft", "energy_above_hull_meV_per_atom": 0, "magnetic_order": "ferromagnetic"}, "notes_on_the_results": {"notes": ["In this method it is a semimetal, whose few free carriers depend on how the Fermi level is smeared. Their plasma energy comes out under 0.1 eV, which is too rough to count as a value, and the plasmon gets none either.", "Up to 8 eV, the mean ε₂ of the transitions between bands has local peaks of 20 at 2.1 eV and 2.6 at 7.2 eV. It is already over 1 at 0.3 eV, the lowest energy that is looked at, so no onset is given.", "The absorption of a small sphere of it in water has no strong, clear peak between 0.5 and 5 eV, but rises to 118 μm² per μm³ by 5 eV. The sphere's plasmon needs ε₁ near −3.5 and a small ε₂."]}, "run_times": {"this_property": ["r²SCAN single point with independent-particle optics (9 atoms, 7×7×7 k-mesh, 145 bands, k·p interpolation between the k-points, spin-polarised): 1.8 min on 4 vCPUs (Intel Xeon)."]}}